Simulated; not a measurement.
{"formula": "Rh4Sn5", "space_group": "Fmmm", "property": "electric field gradients and quadrupole couplings", "method": {"name": "r²SCAN", "program": "dft", "known_error": "In our tests on 74 crystals, 83 quadrupole couplings of various elements lay typically 10% from the measured ones, and within 25% four times in five, though small ones can be far off."}, "notes": ["The gradients are for atoms at rest. Vzz is the tensor's principal value of largest size. A site's number counts its element's sites in the structure's order.", "Spin–orbit coupling is left out, which can move the gradients at and beside Sn. In our tests it moved some heavy elements' by next to nothing, and Bi's in Bi₂Se₃ by over half."], "caution": "Some of these results are doubtful; see the notes after them.", "structure": {"cell": {"a": 5.661, "b": 9.632, "c": 25.737}, "sites": [["Rh", "8f", 0.25, 0.25, 0.25], ["Rh", "8i", 0, 0, 0.0855], ["Rh", "16j", 0.25, 0.25, 0.0815], ["Sn", "8h", 0, 0.162, 0], ["Sn", "8i", 0, 0, 0.284], ["Sn", "8i", 0, 0, 0.4068], ["Sn", "16m", 0, 0.17, 0.1656]], "relaxed_in": "r²SCAN", "starting_structure": "a calculated one from the Open Quantum Materials Database"}, "values": {"sites": {"Rh1": {"Vzz_1e21_V_per_m2": -3.67, "asymmetry": 0.03, "Vzz_axis": "along a (towards a neighbouring Rh)"}, "Rh2": {"Vzz_1e21_V_per_m2": 7.3, "asymmetry": 0.56, "Vzz_axis": "along c"}, "Rh3": {"Vzz_1e21_V_per_m2": 6.33, "asymmetry": 0.68, "Vzz_axis": "along c"}, "Sn1": {"Vzz_1e21_V_per_m2": -22.6, "asymmetry": 0.11}, "Sn2": {"Vzz_1e21_V_per_m2": 7.65, "asymmetry": 0.11}, "Sn3": {"Vzz_1e21_V_per_m2": 23.0, "asymmetry": 0.12}, "Sn4": {"Vzz_1e21_V_per_m2": -22.0, "asymmetry": 0.35}}}, "ground_state": {"method": "r²SCAN", "program": "dft", "energy_above_hull_meV_per_atom": 44, "magnetic_order": "none"}, "notes_on_the_results": {"notes": ["By Löwdin's projections, Rh1's d orbitals hold 8.47 electrons, and dxy + dx²−y² − (dxz + dyz)/2 − dz² is +0.04, with z along the axis of Vzz; Rh2's d orbitals hold 8.45 electrons, and dxy + dx²−y² − (dxz + dyz)/2 − dz² is +0.03, with z along the axis of Vzz; Rh3's d orbitals hold 8.47 electrons, and dxy + dx²−y² − (dxz + dyz)/2 − dz² is −0.06, with z along the axis of Vzz. These counts move charge from anions to cations, so they compare only between sites with like neighbours, and to about 0.03 electron. A positive imbalance makes Vzz more positive, but uneven p orbitals, which aren't counted, often outweigh it.", "At Sn1, Sn2, Sn3 and Sn4, a coarser mesh of k-points may change the gradient by up to a quarter, or by 0.04 × 10²¹ V/m² where it is small.", "The remaining notes are on the crystal's structure and ground state.", "Learned potentials relaxed some other structures of this formula and put them higher, and DFT didn't calculate them, so one may still be lower."]}, "run_times": {"this_property": ["r²SCAN single point with electric field gradients, 2 runs (18 atoms): 20 s (297 k-points) and 34 s (576 k-points) on 16 vCPUs (Intel Xeon).", "r²SCAN single point (18 atoms, 297 k-points): 16 s on 16 vCPUs (AMD EPYC).", "Together these used 19 vCPU-minutes."]}}